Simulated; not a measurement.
{"formula": "Pb2O(SO4)", "space_group": "C2/m", "property": "surface energy and band edges", "of": {"face": "(2 1 -1)", "termination": "O, with Pb (out of PbOS) at 0.19 Å, O (out of PbO) at 0.31 Å, half a plane of O at 0.45 Å, Pb (out of PbO) at 0.57 Å, OS (out of PbOS) at 0.74 Å and O at 2.05 Å beneath it as cut"}, "method": {"name": "r²SCAN on a slab", "program": "dft"}, "notes": ["The cut isn't flat, but goes round some atoms.", "The slab is bare and stoichiometric. A learned potential (PET-OMat) chose its cut and starting positions, from which r²SCAN relaxed it, with its middle held.", "The values leave out spin–orbit coupling.", "The remaining notes are on the crystal's structure and ground state.", "The gap in r²SCAN is typically 20 to 30% too narrow, by our tests.", "With spin–orbit coupling a gap in r²SCAN is usually too narrow, so it needn't be nearer the real one than the gap without."], "caution": "Some of these results are doubtful; see the notes after them.", "values": {"surface_energy_J_per_m2": null, "ionisation_energy_eV": null, "electron_affinity_eV": null}, "structure": {"cell": {"a": 13.809, "b": 5.704, "c": 7.077, "beta": 115.48}, "sites": [["Pb", "4i", 0.0265, 0, 0.2723], ["Pb", "4i", 0.3538, 0, 0.8957], ["S", "4i", 0.3315, 0, 0.3418], ["O", "4g", 0, 0.2471, 0], ["O", "4i", 0.2146, 0, 0.2871], ["O", "4i", 0.3946, 0, 0.5722], ["O", "8j", 0.1429, 0.2882, 0.7504]], "relaxed_in": "r²SCAN", "starting_structure": "a measured one from the Crystallography Open Database", "slab": {"atoms": 144, "thickness_A": 18.5, "surface_cell": {"a": 9.09, "b": 13.76, "gamma": 101.3}}}, "ground_state": {"method": "r²SCAN", "program": "dft", "energy_above_hull_meV_per_atom": 0, "magnetic_order": "none"}, "notes_on_the_results": {"notes": ["More than 3.5 Å below the face, neighbouring atoms move 0.6 Å against each other as the slab relaxes, so it may no longer be a piece of this crystal. So its figures are unreliable, and none is given as a value.", "The cut breaks 8.2 Pb–O (2.33 to 2.58 Å) bonds per nm², besides 3.3 Pb–O (2.81 Å) contacts, for the two new faces together."], "on_the_method": {"known_error": "None applies, since it gives no value."}}, "run_times": {"this_property": ["The learned potential PET-OMat, first guess at the structure, which DFT may not use (16 atoms): 9 s on 4 vCPUs (Intel Xeon).", "The learned potential PET-OMat, screening and relaxations of candidate slabs, 3 runs (at most 128 atoms): from 2.8 min (1 face) to 20 min (14 faces) on 16 vCPUs (AMD EPYC), summing to 28 min.", "r²SCAN relaxation in a fixed cell, 6 runs (cell with vacuum): from 18 s (32 atoms, 9 k-points, 6 steps) to 2.0 min (144 atoms, 4 k-points, 9 steps) on 16 vCPUs (AMD EPYC), summing to 5.6 min.", "r²SCAN single point, 6 runs (cell with vacuum): from 13 s (32 atoms, 16 k-points) to 1.8 min (144 atoms, 6 k-points) on 16 vCPUs (AMD EPYC), summing to 3.6 min.", "r²SCAN single point, 5 runs: from 12 s (16 atoms, 45 k-points) to 28 s (32 atoms, 9 k-points, cell with vacuum) on 4 vCPUs (AMD EPYC), summing to 88 s.", "r²SCAN single point with band energies, 3 runs (cell with vacuum): from 29 s (48 atoms, 9 k-points, bands at 20 k-points) to 3.2 min (144 atoms, 6 k-points, bands at 14 k-points) on 16 vCPUs (AMD EPYC), summing to 4.3 min.", "r²SCAN single point with band energies, 2 runs (16 atoms, bands at 1 k-point): 6 s (30 k-points) and 6 s (36 k-points) on 4 vCPUs (AMD EPYC).", "HSE06 single point with band energies (16 atoms, 30 k-points, bands at 2 k-points): 18 s on 16 vCPUs (AMD EPYC).", "HSE06 single point, 2 runs (32 atoms, cell with vacuum): 34 s (4 k-points) and 43 s (9 k-points) on 16 vCPUs (AMD EPYC).", "Together these used 12 vCPU-hours.", "These runs were for 3 cuts of its faces together."]}}